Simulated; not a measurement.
{"material": "amorphous Si₉₁Zr₉ oxynitride with 62% N", "family": "silicate glasses and oxynitrides", "design": {"base": "Si", "second": "Zr", "second_percent": 9, "third": null, "third_percent": 0, "fourth": null, "fourth_percent": 0, "nitrogen": 62}, "nominal_atomic_percent": {"N": 37.46, "O": 22.96, "Si": 36.02, "Zr": 3.56}, "method": "One cell of this glass, which learned potentials quenched from the melt and DFT then relaxed. One cell's values scatter about the glass's. Springs kept the hot anions from pairing. So fast a quench leaves more disorder than a real glass has, and the composition may really crystallise or unmix. VASP then calculated the cells in r²SCAN+rVV10 at one k-point, without spin. A cell counts as relaxed if no force is over 0.15 eV/Å. A learned potential proposes how the ions follow a strain or a field, and directions in which it slides are pinned. That can leave one cell's modulus a fifth too high. The moduli are Voigt's averages, an upper bound. Neighbours are counted within 1.32 times the cation's usual distance to its three nearest anions, and their means are over the cations. The mean bond length averages each kind of bond's median. The formation energy is from the elements' crystals and molecules, whose runs had their own cutoff and k-meshes, with no correction. The electrons' responses are plain r²SCAN's. The spectrum is of independent electrons on a finer mesh, with the empty bands raised by HSE06's shift. Tauc's line is fitted where α is 30,000 to 200,000 per cm, and no gap is given where it ends well below the cells' lowest transitions. The index is at 633 nm, from ε∞ in a finite field, with that spectrum's dispersion.", "check_against_measurements": {"summary": "Against measurements on dense films and bulk glasses of oxides and oxynitrides, this method's mean error, and its root-mean-square error in a change, were: density 1% low and 5% (45 cases); Young's modulus 18% low and 21% (29 cases); index 1% high and 3% (34 cases); dielectric constant κ 3% low and 37% (76 cases); Tauc gap 13% low and 23% (31 cases, and 1 with no value). Over amorphous materials of all sorts, they were 1% high and 2% for 50 bond lengths, and 1% high and 13% for 53 coordination numbers. No formation energy or thermal conductivity was compared.", "properties": {"density": {"bar": "met", "least_change_taken_as_resolved": "12%"}, "Young's modulus": {"bar": "missed, with an error in a change of 21% (23% among films), against a bar of 11% and 64% for predicting no change", "least_change_taken_as_resolved": "26%"}, "refractive index": {"bar": "missed, with an error in a change of 4.1% among films, against a bar of 3.5% and 19% for predicting no change", "least_change_taken_as_resolved": "7%"}, "dielectric constant κ": {"bar": "missed, with an error in a change of 37% (45% among films), against a bar of 15% and 90% for predicting no change", "least_change_taken_as_resolved": "45%"}, "Tauc gap": {"bar": "missed, with an error in a change of 23%, against a bar of 9% and 39% for predicting no change", "least_change_taken_as_resolved": "26%"}, "mean bond length": {"bar": "missed, with an error in a change of 2.7% among films, against a bar of 2% and 22% for predicting no change", "least_change_taken_as_resolved": "4%"}, "mean coordination number": {"bar": "missed, with an error in a change of 13% (15% among films), against a bar of 10% and 69% for predicting no change", "least_change_taken_as_resolved": "17%"}}}, "atoms_in_the_cell": {"N": 36, "O": 24, "Si": 36, "Zr": 3}, "density_g_per_cm3": 3.05, "youngs_modulus_gpa": 180.535, "mean_coordination": 4.179, "mean_bond_length_angstrom": 1.76, "formation_energy_ev_per_atom": -1.803, "bulk_modulus_gpa": 118.145, "shear_modulus_gpa": 72.485, "failures": [], "structure_from_the_learned_potential": {"cubic_cell_side_angstrom": 10.588, "positions_angstrom": {"N": [[0.997, 9.776, 8.593], [5.52, 9.915, 6.481], [5.277, 5.709, 7.559], [9.357, 3.031, 8.495], [7.55, 3.145, 3.372], [10.413, 0.841, 7.067], [8.727, 9.813, 5.26], [4.852, 4.052, 2.243], [8.864, 5.614, 7.708], [10.233, 4.612, 0.318], [9.06, 6.922, 1.268], [4.888, 9.495, 1.658], [4.634, 5.504, 10.392], [8.717, 1.973, 5.193], [10.36, 7.601, 6.502], [6.313, 7.386, 1.527], [2.128, 9.145, 2.396], [1.241, 10.331, 4.946], [10.55, 9.147, 0.559], [7.375, 4.059, 6.229], [2.772, 0.613, 6.785], [9.205, 0.178, 9.404], [4.784, 7.42, 5.645], [3.121, 1.283, 9.208], [2.368, 4.316, 3.961], [2.778, 3.387, 6.792], [7.487, 7.914, 7.144], [0.392, 4.925, 5.746], [0.699, 2.166, 9.814], [2.875, 8.859, 0.065], [7.13, 6.529, 9.663], [7.983, 9.447, 2.206], [7.595, 0.831, 7.335], [2.464, 6.306, 6.941], [10.169, 8.811, 3.22], [6.761, 3.961, 8.904]], "O": [[1.015, 4.588, 8.49], [9.406, 0.905, 2.954], [4.572, 8.147, 8.196], [6.0, 1.805, 5.295], [3.861, 9.93, 4.455], [2.236, 8.848, 6.796], [10.492, 3.198, 3.56], [0.136, 5.638, 2.946], [2.696, 0.895, 1.151], [6.581, 9.567, 9.024], [3.28, 1.871, 4.533], [4.969, 2.795, 10.443], [6.488, 5.531, 3.745], [6.199, 8.864, 3.964], [8.56, 6.679, 5.199], [3.719, 6.42, 2.742], [2.701, 3.456, 0.491], [1.657, 7.645, 4.587], [5.124, 1.906, 7.759], [7.276, 4.854, 1.248], [1.24, 6.825, 0.975], [4.56, 4.376, 4.859], [9.352, 8.058, 9.075], [6.854, 1.351, 9.844]], "Si": [[3.89, 4.951, 3.367], [3.315, 9.995, 1.454], [1.684, 4.746, 7.055], [8.121, 4.019, 7.815], [1.158, 10.349, 6.824], [6.573, 4.353, 2.615], [3.239, 3.385, 5.11], [5.024, 8.982, 5.065], [1.176, 9.01, 3.797], [0.013, 3.789, 9.574], [7.275, 2.85, 5.068], [4.131, 6.827, 7.092], [2.265, 1.95, 10.527], [6.045, 0.928, 6.638], [1.487, 7.533, 6.189], [9.377, 8.523, 1.693], [10.135, 1.492, 8.705], [5.984, 2.547, 9.27], [8.806, 8.228, 5.931], [6.351, 8.904, 2.304], [6.071, 8.805, 7.675], [2.818, 0.412, 5.063], [8.99, 10.018, 3.518], [7.495, 6.416, 0.798], [5.843, 5.44, 9.138], [8.942, 0.703, 6.222], [4.247, 4.026, 0.617], [10.2, 9.384, 9.512], [9.737, 5.972, 6.27], [8.268, 7.014, 8.514], [3.288, 1.954, 7.682], [10.472, 5.862, 1.31], [9.127, 2.36, 3.593], [0.687, 4.556, 3.993], [1.447, 8.434, 0.966], [7.611, 0.253, 8.966]], "Zr": [[2.999, 9.731, 8.747], [4.328, 7.295, 1.06], [6.474, 5.939, 5.678]]}}, "structure_relaxed_by_dft": {"cubic_cell_side_angstrom": 10.576, "positions_angstrom": {"N": [[0.991, 9.772, 8.602], [5.521, 9.902, 6.464], [5.259, 5.692, 7.541], [9.354, 3.03, 8.487], [7.556, 3.149, 3.364], [10.393, 0.829, 7.072], [8.715, 9.803, 5.251], [4.846, 4.037, 2.235], [8.878, 5.608, 7.71], [10.214, 4.596, 0.331], [9.041, 6.904, 1.267], [4.898, 9.51, 1.641], [4.621, 5.502, 10.372], [8.715, 1.977, 5.19], [10.34, 7.59, 6.478], [6.299, 7.387, 1.502], [2.131, 9.126, 2.394], [1.244, 10.314, 4.944], [10.537, 9.13, 0.568], [7.381, 4.076, 6.212], [2.763, 0.618, 6.781], [9.186, 0.172, 9.407], [4.773, 7.417, 5.641], [3.11, 1.277, 9.213], [2.38, 4.329, 3.972], [2.785, 3.394, 6.795], [7.468, 7.891, 7.123], [0.393, 4.909, 5.739], [0.692, 2.16, 9.815], [2.874, 8.857, 0.068], [7.117, 6.516, 9.638], [7.977, 9.433, 2.206], [7.584, 0.839, 7.333], [2.45, 6.296, 6.937], [10.161, 8.793, 3.22], [6.761, 3.953, 8.881]], "O": [[1.021, 4.583, 8.5], [9.414, 0.901, 2.956], [4.558, 8.137, 8.182], [5.996, 1.812, 5.286], [3.86, 9.938, 4.441], [2.222, 8.835, 6.819], [10.499, 3.192, 3.551], [0.136, 5.642, 2.951], [2.686, 0.902, 1.175], [6.571, 9.546, 9.011], [3.285, 1.885, 4.539], [4.942, 2.812, 10.401], [6.489, 5.53, 3.709], [6.187, 8.84, 3.95], [8.539, 6.657, 5.183], [3.728, 6.419, 2.731], [2.683, 3.459, 0.507], [1.668, 7.635, 4.591], [5.119, 1.895, 7.754], [7.253, 4.84, 1.217], [1.236, 6.81, 0.976], [4.582, 4.384, 4.856], [9.336, 8.053, 9.057], [6.833, 1.344, 9.848]], "Si": [[3.893, 4.948, 3.358], [3.319, 9.989, 1.465], [1.675, 4.741, 7.056], [8.123, 4.021, 7.802], [1.154, 10.337, 6.821], [6.567, 4.336, 2.591], [3.252, 3.397, 5.12], [5.014, 8.976, 5.051], [1.181, 8.996, 3.796], [0.012, 3.78, 9.572], [7.273, 2.858, 5.061], [4.115, 6.814, 7.082], [2.254, 1.947, 10.535], [6.041, 0.927, 6.627], [1.48, 7.526, 6.191], [9.364, 8.503, 1.697], [10.119, 1.486, 8.708], [5.984, 2.547, 9.258], [8.789, 8.212, 5.914], [6.343, 8.901, 2.29], [6.064, 8.786, 7.656], [2.81, 0.424, 5.059], [8.986, 10.002, 3.513], [7.478, 6.406, 0.783], [5.832, 5.428, 9.113], [8.93, 0.701, 6.216], [4.229, 4.025, 0.614], [10.186, 9.374, 9.511], [9.719, 5.959, 6.252], [8.257, 7.003, 8.497], [3.275, 1.953, 7.69], [10.455, 5.852, 1.313], [9.13, 2.357, 3.59], [0.695, 4.557, 3.992], [1.446, 8.419, 0.967], [7.596, 0.251, 8.965]], "Zr": [[2.986, 9.716, 8.743], [4.321, 7.281, 1.036], [6.442, 5.923, 5.641]]}}, "run_times": ["melt and quench on the learned potential PET-MAD-S 1.6 (with VASP's single points, to correct its pressure), 6 runs (96 to 101 atoms): 6,078 to 7,705 s each on 4 vCPUs (AMD EPYC).", "r²SCAN+rVV10 relaxation in VASP, 6 runs (96 to 101 atoms): 195 to 420 s each on 16 vCPUs (AMD EPYC, Intel Xeon).", "r²SCAN response to a field in VASP, 4 runs (96 to 101 atoms): 705 to 5,355 s each on 16 vCPUs (AMD EPYC, Intel Xeon).", "r²SCAN+rVV10 force constants in VASP, 4 runs (96 to 101 atoms): 371 to 732 s each on 16 vCPUs (AMD EPYC, Intel Xeon).", "r²SCAN+rVV10 elastic constants in VASP, 6 runs (96 to 101 atoms): 542 to 986 s each on 16 vCPUs (AMD EPYC, Intel Xeon).", "HSE06 levels in VASP, 4 runs (96 to 101 atoms): 94 to 155 s each on 16 vCPUs (AMD EPYC, Intel Xeon).", "r²SCAN optical spectrum in VASP, 4 runs (96 to 101 atoms): 413 to 599 s each on 16 vCPUs (AMD EPYC, Intel Xeon)."]}